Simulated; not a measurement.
{"formula": "MgNiO2", "space_group": "P4/mmm", "property": "surface energy and band edges", "of": {"face": "(0 0 1)", "terminations": ["NiO, with MgO at 2.09 Å beneath it as cut", "MgO, with NiO at 2.09 Å beneath it as cut"]}, "method": {"name": "r²SCAN+U (U = 2.4 eV on Ni) on a slab, with HSE06 for the band edges that are marked so", "program": "dft", "known_error": "Magnets with a gap are untested, and on ten faces of other crystals ionisation energies were on average 0.8 eV too low in r²SCAN and 0.4 eV off in HSE06, and up to 1.7 and 1.1 too low. No slab in those tests had a U."}, "notes": ["The slab was started in the crystal's magnetic order, and no other was tried at the face.", "The band edges are the crystal's own, and leave out the face's states in the gap, which either side may hold.", "The moments are sizes, for each element's outermost atoms, however deep those lie. Each is within a sphere whose radius is about 0.4 of its atom's shortest bond, so a change in that bond at the face changes the value by that alone.", "The cut breaks 11.4 Mg–O (2.09 Å) and 11.4 Ni–O (2.09 Å) bonds per nm², for the two new faces together.", "The slab's two sides differ, so its energy and stress are their means, and any pair of numbers is in the order of the terminations.", "With a U, the d or f electrons at a face may have several states, and no other was sought.", "The slab is bare and stoichiometric. A learned potential (PET-OMat) chose its cut and starting positions, from which r²SCAN+U relaxed it, with its middle held. A reconstruction may have been missed.", "The remaining notes are on the crystal's structure and ground state.", "In our tests on oxides of divalent Mn or Ni, the gap in r²SCAN with a U was mostly too narrow, by up to 1.8 eV.", "r²SCAN+U can choose the wrong magnetic order, or give one to a crystal that really has none."], "values": {"mean_surface_energy_J_per_m2": 1.15, "ionisation_energy_eV": [5.69, 4.87], "electron_affinity_eV": [2.11, 1.29], "ionisation_energy_hse06_eV": [6.17, 5.44], "electron_affinity_hse06_eV": [1.44, 0.72], "filled_surface_states_above_valence_top_eV": 0.27, "empty_surface_states_below_conduction_bottom_eV": 0.28, "mean_tensile_surface_stress_averaged_over_directions_N_per_m": 3.5, "outer_atoms_move_out_from_slab_middle_A": [{"O": -0.01, "Ni": -0.02}, {"O": 0.03, "Mg": -0.05}], "moment_within_spheres_of_topmost_atoms_μB": [{"Ni": 1.65}, {"Ni": 1.65}], "their_moment_within_spheres_in_the_crystal_μB": [{"Ni": 1.65}, {"Ni": 1.65}]}, "structure": {"cell": {"a": 2.963, "c": 4.182}, "sites": [["Mg", "1a", 0, 0, 0], ["Ni", "1d", 0.5, 0.5, 0.5], ["O", "1b", 0, 0, 0.5], ["O", "1c", 0.5, 0.5, 0]], "relaxed_in": "r²SCAN+U (U = 2.4 eV on Ni)", "starting_structure": "a calculated one from the Open Quantum Materials Database", "slab": {"atoms": 40, "thickness_A": 20.9, "surface_cell": {"a": 2.96, "b": 5.92, "gamma": 90.0}}}, "ground_state": {"method": "r²SCAN+U", "program": "dft", "energy_above_hull_meV_per_atom": 0, "magnetic_order": "antiferromagnetic"}, "run_times": {"this_property": ["The learned potential PET-OMat, first guess at the structure, which DFT may not use (8 atoms): 8 s on 4 vCPUs (AMD EPYC).", "The learned potential PET-OMat, screening and relaxations of candidate slabs, 3 runs (at most 96 atoms): from 26 s (1 face) to 1.8 min (12 faces) on 16 vCPUs (AMD EPYC), summing to 2.8 min.", "r²SCAN+U relaxation in a fixed cell, 6 runs (spin-polarised, cell with vacuum): from 14 s (24 atoms, 18 k-points, 4 steps) to 71 s (96 atoms, 6 k-points, 4 steps) on 16 vCPUs (AMD EPYC), summing to 3.1 min.", "r²SCAN+U single point, 9 runs (spin-polarised, cell with vacuum): from 13 s (40 atoms, 9 k-points) to 98 s (96 atoms, 12 k-points) on 16 vCPUs (AMD EPYC), summing to 6.3 min.", "r²SCAN+U single point, 5 runs (spin-polarised): from 7 s (8 atoms, 168 k-points) to 32 s (24 atoms, 28 k-points, cell with vacuum) on 4 vCPUs (AMD EPYC), summing to 87 s.", "r²SCAN+U single point with band energies, 3 runs (spin-polarised, cell with vacuum): from 52 s (40 atoms, 28 k-points, bands at 43 k-points) to 3.5 min (96 atoms, 12 k-points, bands at 16 k-points) on 16 vCPUs (AMD EPYC), summing to 5.5 min.", "r²SCAN+U single point with band energies, 2 runs (8 atoms, bands at 1 k-point, spin-polarised): 5 s (105 k-points) and 6 s (96 k-points) on 4 vCPUs (AMD EPYC).", "HSE06 single point with band energies (8 atoms, 105 k-points, bands at 6 k-points, spin-polarised): 15 s on 16 vCPUs (AMD EPYC).", "HSE06 single point, 3 runs (spin-polarised, cell with vacuum): from 6.0 min (24 atoms, 15 k-points) to 51 min (64 atoms, 4 k-points) on 16 vCPUs (AMD EPYC), summing to 70 min.", "Together these used 24 vCPU-hours.", "These runs were for 3 cuts of its faces together."]}}